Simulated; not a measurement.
{"formula": "Mg14ZrSn", "space_group": "P-6m2", "property": "relaxed structure and formation energy", "method": {"name": "r²SCAN", "program": "dft", "known_error": "On alloys and other crystals with few anions or none in our tests, it missed measured formation enthalpies by 0.05 eV per atom and volumes by 1.5% on average. Its competing phases and elements may have used any of our builds. Put on one zero, their energies agreed within 0.13 meV per atom in nine of ten, but about one magnetic run in fifty ended in another state."}, "notes": ["A learned potential took the relaxation's first steps, and DFT finished it. No distortion of lower symmetry was looked for, except any that an order of spins or orbitals brings, so the crystal may be unstable against one.", "The values with spin–orbit coupling rest on a further run, with no atom moved. All the others leave it out.", "The hull is built from a list of measured and predicted phases of these elements, in the same method. Most of those were relaxed by a learned potential and then loosely by DFT, which in a few left the potential's cell as it was.", "In our tests the cohesive energies of 22 transition metals missed by 0.4 eV per atom on average, and a compound carries its elements' errors in proportion.", "The states at the Fermi level are averaged over about 0.1 eV.", "A label such as Mg1 counts that element's sites, in the structure's order.", "The formation energy is relative to hcp Mg, ω-Zr (lower in r²SCAN than its usual form) and grey Sn.", "The relaxed crystal is itself among the listed phases, one from the Materials Project.", "r²SCAN puts grey tin, the reference for Sn, about 0.1 eV per atom too far below white tin, the metal (against the real difference in Mehl et al., arXiv:2010.07168). So a metal's formation energy can be about 0.1 eV too high for each Sn atom, as our fit to measured intermetallics also finds, with a wide scatter. That changes its energy above the hull only where elemental Sn is a competing phase."], "values": {"formation_energy_eV_per_atom": -0.013, "energy_above_hull_meV_per_atom": 70, "cohesive_energy_eV_per_atom": 2.07, "band_gap_eV": 0.0, "states_at_fermi_level_per_eV_per_atom": 0.42, "unenhanced_sommerfeld_coefficient_mJ_per_K2_per_mol_of_atoms": 0.98, "density_g_per_cm3": 2.54, "volume_Å3_per_atom": 22.45, "magnetic_order": "none", "formation_energy_with_spin_orbit_eV_per_atom": -0.013, "band_gap_with_spin_orbit_eV": 0.0, "states_at_fermi_level_with_spin_orbit_per_eV_per_atom": 0.42, "dimensions_of_bonding": 3, "is_polar": false, "nearest_neighbours_Å": {"Mg–Mg": 3.1, "Mg–Zr": 3.12, "Mg–Sn": 3.13}, "neighbours": {"Mg1": "12 Mg (3 at 3.10, 6 at 3.18 and 3 at 3.22 Å) [anticuboctahedron]", "Mg2": "10 Mg (4 at 3.10, 4 at 3.15 and 2 at 3.26 Å) and 2 Zr at 3.18 Å [anticuboctahedron]", "Mg3": "10 Mg (2 at 3.14, 4 at 3.18 and 4 at 3.22 Å) and 2 Sn at 3.18 Å [anticuboctahedron]", "Mg4": "10 Mg at 3.10 to 3.26 Å, 1 Zr at 3.12 Å and 1 Sn at 3.13 Å [anticuboctahedron]", "Zr": "12 Mg (6 at 3.12 and 6 at 3.18 Å) [anticuboctahedron]", "Sn": "12 Mg (6 at 3.13 and 6 at 3.18 Å) [anticuboctahedron]"}, "lowest_mixture_of_other_formulas": [{"formula": "Mg", "share_of_atoms": 0.825}, {"formula": "Zr5Sn3", "space_group": "P6_3/mcm", "share_of_atoms": 0.1, "formation_energy_eV_per_atom": -0.633, "structure_is_from": "the Materials Project"}, {"formula": "Mg2Sn", "space_group": "Fm-3m", "share_of_atoms": 0.075, "formation_energy_eV_per_atom": -0.26, "structure_is_from": "the Materials Project"}], "energy_above_that_mixture_meV_per_atom": 70}, "structure": {"cell": {"a": 6.36, "c": 10.252}, "sites": [["Mg", "2g", 0, 0, 0.2404], ["Mg", "3j", 0.8291, 0.1709, 0], ["Mg", "3k", 0.8353, 0.1647, 0.5], ["Mg", "6n", 0.4959, 0.5041, 0.2493], ["Zr", "1c", "1/3", "2/3", 0], ["Sn", "1d", "1/3", "2/3", 0.5]], "relaxed_in": "r²SCAN", "before_relaxation": {"source": "a calculated one from the Alexandria database", "space_group": "P-6m2", "cell": {"a": 6.418, "c": 10.206}, "sites": [["Mg", "2g", 0, 0, 0.2433], ["Mg", "3j", 0.8294, 0.1706, 0], ["Mg", "3k", 0.8353, 0.1647, 0.5], ["Mg", "6n", 0.4961, 0.5039, 0.249], ["Zr", "1c", "1/3", "2/3", 0], ["Sn", "1d", "1/3", "2/3", 0.5]]}}, "notes_on_the_results": {"notes": ["Another structure of this formula, one from the Materials Project in space group Amm2, lies 14 meV per atom below the crystal. That structure has a formation energy of −0.027 eV per atom and 22.4 Å³ per atom, and is listed with 16 atoms in its primitive cell. On its own mesh of k-points, that structure's gap is zero in r²SCAN.", "No lower state came from starting with parallel or opposed spins."]}, "run_times": {"relaxation_and_ground_state": ["The learned potential PET-MAD, first guess at the structure, which DFT may not use (16 atoms): 16 s on 4 vCPUs (AMD EPYC).", "r²SCAN single point, 4 runs (16 atoms): from 19 s (144 k-points, light settings) to 44 s (144 k-points, spin-polarised, light settings) on 4 vCPUs (Intel Xeon), summing to 2.2 min.", "r²SCAN single point, 4 runs: from 19 s to 34 s (both of those: 32 atoms, 72 k-points, spin-polarised, light settings) on 16 vCPUs, summing to 1.7 min.", "r²SCAN relaxation, 2 runs (16 atoms): 13 s (144 k-points, 5 steps) and 40 s (847 k-points, 4 steps) on 16 vCPUs.", "r²SCAN single point with band energies (16 atoms, 144 k-points, bands at 88 k-points): 26 s on 16 vCPUs (Intel Xeon).", "r²SCAN single point with density of states (16 atoms, 75 k-points, 600-point k-mesh for the density of states): 12 s on 16 vCPUs (Intel Xeon).", "r²SCAN+SOC single point with density of states (16 atoms, 75 k-points, 600-point k-mesh for the density of states): 21 s on 16 vCPUs (AMD EPYC).", "Together these used 67 vCPU-minutes."]}}